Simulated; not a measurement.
{"formula": "BeCdSi2P4", "space_group": "I-4", "property": "effective masses", "method": {"name": "r²SCAN without spin–orbit coupling or phonons, as the bare bands' conductivity masses, averaged over each edge's carriers at 300 K", "program": "The DFT code and BoltzTraP2 26.3.1", "known_error": "In our tests against HSE06 with spin–orbit coupling, r²SCAN's mean masses were 8% off for the electrons of 12 semiconductors and 13% off for the holes of nine, which were mostly too light."}, "notes": ["A carrier's mass is the harmonic mean over directions.", "The distance to the next band is the least at one k-point, among the states within 0.1 eV of the edge.", "Spin–orbit coupling splits a degenerate valence top, and can make the holes' density-of-states mass lighter.", "Coordinates of k are in the reciprocal axes of the conventional cell.", "The remaining notes are on the crystal's structure and ground state.", "The gap in r²SCAN is typically 20 to 30% too narrow, by our tests."], "values": {"electron_mass_mₑ": 0.46, "electron_masses_by_direction_mₑ": {"in the ab plane": 0.54, "along c": 0.35}, "electron_density_of_states_mass_mₑ": 1.2, "effective_density_of_conduction_states_at_300_K_per_cm3": 3.2e+19, "conduction_bottom_at": "near k = (0.14, 0, 1)", "distance_to_the_next_conduction_band_eV": 0.13, "hole_mass_mₑ": 0.47, "hole_masses_by_direction_mₑ": {"in the ab plane": 0.46, "along c": 0.49}, "hole_density_of_states_mass_mₑ": 1.2, "effective_density_of_valence_states_at_300_K_per_cm3": 3.4e+19, "valence_top_at": "Γ", "distance_to_the_next_valence_band_eV": 0.0}, "structure": {"cell": {"a": 5.375, "c": 10.466}, "sites": [["Be", "2a", 0, 0, 0], ["Cd", "2c", 0, 0.5, 0.25], ["Si", "2b", 0, 0, 0.5], ["Si", "2d", 0, 0.5, 0.75], ["P", "8g", 0.2257, 0.2667, 0.8856]], "relaxed_in": "r²SCAN", "starting_structure": "a calculated one from the Open Quantum Materials Database"}, "ground_state": {"method": "r²SCAN", "program": "dft", "energy_above_hull_meV_per_atom": 48, "magnetic_order": "none"}, "notes_on_the_results": {"notes": ["Two bands meet at the valence top."]}, "run_times": {"this_property": ["r²SCAN single point with band energies, 3 runs (8 atoms, 75 k-points): from 4 s (bands at 1 k-point) to 10 s (bands at 111 k-points) on 4 vCPUs (AMD EPYC), summing to 22 s.", "r²SCAN single point with band energies, 4 runs (8 atoms, 75 k-points): from 6 s to 10 s (both of those: bands at 320 k-points) on 16 vCPUs (AMD EPYC), summing to 31 s.", "BoltzTraP2, band interpolation and Boltzmann transport (8 atoms, 6 bands, 689 irreducible k-points): 49 s on 4 vCPUs (AMD EPYC).", "Together these used 13 vCPU-minutes."]}}